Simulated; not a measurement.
{"formula": "Rb2CuCl5", "space_group": "I4mm", "property": "magnetic ground state among collinear orders", "method": {"name": "r²SCAN+rVV10", "program": "dft", "known_error": "On insulators without a U in our tests, it told rightly whether a magnet has a net moment or is an antiferromagnet in 124 of 135, missed measured ordered moments by 0.4 μB on average, and gave an order to 9 of 22 that really have none. Its competing phases and elements may have used any of our builds. Put on one zero, their energies agreed within 0.13 meV per atom in nine of ten, but about one magnetic run in fifty ended in another state."}, "caution": "Some of these results are doubtful; see the notes after them.", "values": {"magnetic_order": "none", "kind_of_order_is_decided_in_this_method": true, "net_moment_μB_per_formula_unit": 0.0}, "structure": {"cell": {"a": 6.986, "c": 9.195}, "sites": [["Rb", "4b", 0, 0.5, 0], ["Cu", "2a", 0, 0, 0.2236], ["Cl", "2a", 0, 0, 0.9499], ["Cl", "8c", 0.2226, 0.2226, 0.2537]], "relaxed_in": "r²SCAN+rVV10", "starting_structure": "a calculated one from the Alexandria database"}, "ground_state": {"method": "r²SCAN+rVV10", "program": "dft", "energy_above_hull_meV_per_atom": 33}, "notes_on_the_results": {"notes": ["No moments survive from a start with parallel spins.", "In r²SCAN+rVV10, a gap as narrow as this crystal's is often half the real one, or less."]}}